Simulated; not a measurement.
{"formula": "RbThSe2F", "space_group": "P2_1/m", "property": "orbital make-up of the electronic states", "method": {"name": "r²SCAN+rVV10, with Löwdin's projections of the states", "program": "our DFT code", "known_error": "In our tests on 61 crystals, our DFT code and VASP agreed within 0.05 eV on a centre and 1 point on a share nine times in ten, but another choice of orbitals often changes a share by 10 to 60% of itself, and typically moves a centre by 0.1 eV, or by 0.3 for an early metal's d and 0.7 for a metal's p."}, "notes": ["Our DFT code projects the states on free atoms' orbitals, made orthogonal by Löwdin's method, and our own script averages over energy, so counts and shares are approximate.", "A shell's centre is the mean energy of the middle 80% of its filled states, over all its element's atoms, and its marks are the means around their 10% and 90% points. Its count includes its share of the bonds, so a formally empty shell has one too.", "What a shell has below the lowest energy that is counted, as in the 2s bands of N, O and F, is left out, so its count can be short.", "Energies are from the valence-band top, and states are counted down to −12 eV, or −17 for Rb 4p. A shell may have gaps between its marks, so its centre is a mean and needn't be a level. Weight in a distant band can pull a mark far out, and the centre too.", "The shares of the highest filled and the lowest empty state are means over any states that are degenerate with them. Those within 0.3 eV can differ, since a flatter band nearby can outweigh that state.", "In reality the 5f states of Th are much changed by spin–orbit coupling and by correlation, which are left out, so their figures are only a rough guide.", "The rest of the states lies in shells that aren't named, such as most elements' outer s, or in no orbital, as between the atoms. Most metals' empty p shells aren't projected on, so their neighbours' counts and shares take in part of that weight.", "The d shell of Th is wide enough to take in part of the neighbours' states, so its weight in the filled states can be too high.", "The f shell of Th is empty in the free atom, so its count is mixed in from other states, and its weight in the filled states depends much on the projection.", "r²SCAN puts the empty f levels of Th too low, so their share of the lowest empty states can be too high.", "These states are calculated without spin–orbit coupling, which would split Rb 4p, Se 4p, Th 5f and Th 6d.", "The remaining notes are on the crystal's structure and ground state.", "The gap in r²SCAN+rVV10 is typically 20 to 30% too narrow, by our tests."], "values": {"filled_shells": {"Rb 4p": {"electrons_per_atom": 6.0, "centre_eV": -9.54, "lower_mark_eV": -9.6, "upper_mark_eV": -9.5}, "Th 6d": {"electrons_per_atom": 2.0, "centre_eV": -2.69, "lower_mark_eV": -10.0, "upper_mark_eV": -0.6}, "Th 5f": {"electrons_per_atom": 0.6, "centre_eV": -1.26, "lower_mark_eV": -5.4, "upper_mark_eV": -0.1}, "Se 4p": {"electrons_per_atom": 4.7, "centre_eV": -0.88, "lower_mark_eV": -2.0, "upper_mark_eV": -0.2}, "F 2p": {"electrons_per_atom": 5.5, "centre_eV": -4.54, "lower_mark_eV": -4.8, "upper_mark_eV": -4.4}}, "shares_within_0.3_eV_of_the_valence_band_top_percent": {"Se 4p": 86, "Th 5f": 7, "Th 6d": 3, "F 2p": 1, "the rest": 3}, "shares_within_0.3_eV_of_the_conduction_band_bottom_percent": {"Th 6d": 57, "Th 5f": 20, "Se 4p": 11, "the rest": 12}, "shares_of_the_highest_filled_state_percent": {"Se 4p": 88, "Th 5f": 8, "Th 6d": 3, "the rest": 2}, "shares_of_the_lowest_empty_state_percent": {"Th 6d": 65, "Se 4p": 10, "Th 5f": 9, "the rest": 15}}, "structure": {"cell": {"a": 7.89, "b": 4.332, "c": 9.403, "beta": 107.57}, "sites": [["Rb", "2e", 0.2068, 0.25, 0.3034], ["Th", "2e", 0.3086, 0.25, 0.8155], ["Se", "2e", 0.6803, 0.25, 0.3816], ["Se", "2e", 0.6977, 0.25, 0.9685], ["F", "2e", 0.0221, 0.25, 0.7573]], "relaxed_in": "r²SCAN+rVV10", "starting_structure": "a calculated one from the Alexandria database"}, "ground_state": {"method": "r²SCAN+rVV10", "program": "our DFT code", "energy_above_hull_meV_per_atom": 38, "magnetic_order": "none"}, "notes_on_the_results": {"notes": ["The highest energy at which Rb 4p holds most of the states is −9.39 eV, and the next band begins 4.50 eV above that."]}, "run_times": {"this_property": ["Our DFT code, r²SCAN+rVV10 single point with density of states (10 atoms, 72 k-points, 728-point k-mesh for the density of states): 54 s on 16 vCPUs (Intel Xeon)."]}}